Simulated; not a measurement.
{"material": "amorphous SiO₂/largely crystalline HfO₂ with an oxide layer of Mo, at 10.9×10¹⁴ cations/cm²", "family": "thinner and thicker dipole layers between amorphous silica and largely crystalline hafnia", "design": {"dopant": "Mo", "codopant": null, "share": 50, "cations": 12}, "added_cations_1e14_per_cm2": {"Mo": 10.88}, "method": "Learned potentials made this structure. NEP89 quenched the two films, and PET-MAD relaxed them, and then, with every mass set to 25 u, melted the middle of the stack at 5000 K, held it at 3200 K for 4.5 ps, cooled it to 1400 K in 9 ps and then to 100 K, and relaxed it. r²SCAN at 500 eV (PAW, Γ point, dipole correction) then relaxed it for up to 12 steps, towards 0.12 eV/Å. Atoms tagged 0 stayed where the potentials put them, and those tagged 2 moved as one body. The undoped stacks' and crystalline oxides' values were calculated beforehand in the DFT code, with the same PAW files. A threshold shift is the vacuum step of a blank, which is the same stack with a layer of HfO₂, less this stack's. The blank's layer has as many cations as this one. What HSE06 adds to the blank is taken from a blank with eight. No cell was tested for whether bonds still join the silica to the hafnia.", "check_against_measurements": "At this dose the method failed its check. With La, Al and Y, mean shifts from the blank were 0.37 V off, where predicting no shift gives 0.29, though the three came out in the measured order. From the stack with no layer, which wasn't the check's zero, they were 0.20 V off. The measured values were interpolated or scaled from other doses, and the other elements and quantities are unchecked at this one. No measured shift was compared for Mo.", "limits": "There is no silicon channel, gate metal or fixed charge, and the layer was put at the interface by hand. The potentials have no explicit long-range electrostatics. PET-MAD's energies favour large dipoles more than r²SCAN's do, so it probably exaggerates differences between layers. The slab's free faces can set its gap. The melt's height is fixed by an assumed volume for each oxide, which the added thickness mostly repeats.", "note": "This is one small glass. Its step scatters from glass to glass by 0.6 to 1.2 V, depending on the layer, so only the mean of many is a prediction. A state's shares are as the DFT code divides it among the atoms, and another division would give other shares.", "zero_of_the_shifts": "The blank only adds HfO₂ to HfO₂, which should shift nothing, yet its vacuum step lies 0.41 ± 0.05 V from that of the stack with no layer, for an unknown cause. So the zero of these shifts is unsure by about that much, and those from the blank were mostly more negative than the measured ones.", "threshold_shift_of_all_cells_V": {"mean": -0.455, "standard_error": 0.092, "cells": 126, "mean_from_the_stack_with_no_layer": -0.041}, "r2SCAN": {"vacuum_step_hafnia_less_silica_eV": -2.364, "slab_gap_eV": 1.683, "highest_filled_state_shares": {"O": 0.95, "Si": 0.05, "Hf": 0.0, "Mo": 0.0}, "lowest_empty_state_shares": {"O": 0.41, "Si": 0.0, "Hf": 0.01, "Mo": 0.58}, "threshold_shift_V": 0.569, "largest_force_left_eV_per_angstrom": 1.488, "dopants": {"Mo": {"effective_coordination_number": 4.14, "oxygen_bond_angstrom": 1.801, "share_of_its_oxygens_on_Si": 0.11, "share_of_its_oxygens_on_Hf": 0.34}}, "Si_O_Si_bridges": 46, "oxygens_on_one_Si": 5, "O_O_bonds": 0}, "structure_from_the_learned_potentials": {"cell_angstrom": [10.5, 10.5, 34.0], "elements": "O O O O O O O O O O Si O O Si O Si O Si Si Si O O Si O Si Si O O O O O O O O O Si Si Si Si O O O O Si Si Si Si O O O O O O Si O Si Si Si O Si Si O O O Si O O O O O O O O O Hf O O Hf O O O O Hf Hf O Hf Hf O O O O O O O Hf Hf Hf O O O Hf O O O O Hf O O O O O Hf Hf O O O O Hf O O O Hf Hf O O Hf Hf O O O Hf O Hf O O Hf Hf O Hf O Hf O O O O O Mo Mo O O O O Mo O Mo O Mo O O O Mo O O Mo O O O O O Mo Mo Mo O Mo O O O O O O O O Mo O O O O O O O O O", "tags": "111111010110011001101100110001111110100000001100101011010100010101000000212212122222111121121111122112211112221212222211212122112222211111212211111111111111111111111111111111111111111111111111", "positions_angstrom": [[8.15, 7.218, 10.692], [1.55, 5.327, 12.464], [9.605, 10.136, 11.376], [1.411, 0.446, 10.327], [9.745, 5.273, 11.494], [3.421, 9.086, 14.907], [4.453, 9.65, 7.254], [9.798, 0.886, 13.555], [8.537, 1.467, 6.805], [10.045, 6.465, 13.833], [3.124, 5.601, 12.288], [7.376, 3.233, 5.492], [0.946, 4.693, 7.494], [4.032, 2.741, 12.696], [5.693, 0.117, 11.036], [6.876, 3.673, 9.416], [5.668, 2.308, 7.017], [6.067, 0.776, 12.472], [1.656, 1.999, 10.734], [7.638, 4.477, 6.533], [7.473, 4.701, 10.468], [6.992, 2.11, 9.86], [7.037, 1.801, 6.277], [3.736, 7.984, 9.313], [10.486, 2.285, 13.341], [10.426, 10.294, 10.034], [4.227, 7.091, 6.906], [0.634, 2.072, 7.086], [2.06, 8.692, 7.387], [7.44, 9.266, 12.168], [3.972, 4.336, 12.789], [3.658, 5.948, 10.798], [7.565, 0.928, 12.982], [0.553, 2.429, 11.831], [7.441, 1.496, 17.514], [10.15, 5.696, 7.518], [8.802, 7.468, 14.158], [1.544, 3.213, 7.823], [5.978, 0.838, 9.664], [6.539, 0.26, 5.9], [0.088, 8.867, 9.22], [5.784, 6.479, 8.883], [7.687, 3.846, 8.031], [4.573, 2.698, 8.143], [7.148, 7.753, 11.855], [4.737, 6.956, 10.082], [0.469, 8.68, 7.638], [9.09, 5.178, 6.392], [5.632, 7.504, 11.311], [5.279, 3.87, 9.058], [5.026, 0.068, 13.506], [10.352, 9.984, 6.862], [3.065, 2.199, 11.516], [8.748, 10.237, 12.808], [9.738, 0.863, 8.992], [10.475, 5.214, 12.903], [5.798, 6.813, 7.275], [8.718, 5.753, 10.394], [4.536, 1.378, 9.099], [9.944, 0.983, 7.392], [3.575, 8.362, 7.724], [9.185, 9.006, 13.886], [6.461, 5.6, 6.446], [3.668, 2.158, 14.217], [6.073, 9.755, 7.117], [5.539, 2.326, 12.387], [9.519, 5.755, 9.011], [6.605, 8.215, 6.965], [3.15, 3.108, 7.482], [6.627, 10.364, 8.533], [1.504, 2.949, 9.411], [10.481, 7.232, 7.12], [4.702, 1.358, 26.69], [9.893, 1.199, 21.464], [1.2, 8.079, 28.08], [1.197, 9.333, 26.497], [1.883, 6.728, 20.478], [6.449, 5.494, 26.98], [9.843, 7.923, 24.679], [1.202, 6.608, 26.692], [6.448, 4.12, 28.45], [8.196, 9.335, 26.497], [9.949, 5.496, 26.98], [4.702, 2.827, 28.082], [6.423, 2.698, 24.547], [3.052, 1.217, 23.171], [7.839, 8.831, 20.933], [8.31, 10.365, 19.654], [8.199, 6.61, 26.69], [10.004, 5.184, 24.887], [2.979, 5.232, 24.852], [1.203, 4.082, 26.5], [3.696, 7.953, 17.088], [6.684, 5.046, 20.946], [2.828, 6.504, 23.201], [1.105, 9.004, 24.41], [6.574, 6.308, 22.809], [2.951, 1.68, 28.508], [2.949, 4.121, 28.458], [6.518, 6.092, 17.509], [1.321, 3.833, 24.417], [9.945, 1.681, 28.507], [2.951, 6.931, 28.508], [6.333, 7.867, 24.227], [9.801, 10.475, 24.614], [8.24, 3.708, 24.454], [1.327, 2.398, 22.806], [6.449, 9.371, 28.455], [8.2, 1.363, 26.681], [4.7, 6.61, 26.688], [6.494, 10.447, 24.84], [9.947, 0.245, 26.981], [4.74, 3.914, 24.331], [6.448, 6.929, 28.507], [9.949, 6.931, 28.506], [4.706, 9.334, 26.495], [4.697, 4.082, 26.499], [2.949, 0.245, 26.98], [3.034, 10.474, 24.809], [3.014, 2.692, 24.631], [1.199, 1.358, 26.697], [4.655, 9.022, 24.437], [4.701, 8.079, 28.08], [9.936, 5.856, 21.13], [2.95, 9.372, 28.449], [8.2, 2.829, 28.076], [6.468, 1.277, 23.071], [6.43, 5.197, 24.8], [8.2, 4.087, 26.494], [6.454, 1.678, 28.504], [8.199, 8.08, 28.081], [9.948, 4.123, 28.451], [6.452, 0.242, 26.979], [2.92, 7.883, 24.732], [8.249, 5.078, 23.01], [9.982, 6.368, 23.235], [8.106, 9.043, 24.302], [4.861, 10.382, 22.932], [1.2, 2.831, 28.084], [4.677, 2.422, 22.797], [2.95, 5.493, 26.984], [9.944, 9.372, 28.452], [1.268, 5.169, 22.937], [8.372, 2.018, 23.232], [6.717, 2.249, 21.049], [10.078, 8.424, 20.547], [10.271, 1.314, 23.092], [4.471, 9.363, 21.121], [6.451, 3.919, 15.818], [1.247, 3.451, 17.202], [5.899, 3.74, 18.589], [7.513, 6.964, 13.26], [2.26, 2.961, 15.72], [3.499, 6.837, 13.323], [4.11, 0.328, 15.119], [6.216, 7.718, 21.333], [5.352, 4.565, 16.877], [1.8, 6.899, 15.515], [1.154, 3.417, 20.024], [3.48, 5.625, 18.397], [2.958, 7.258, 18.514], [1.113, 7.648, 22.925], [3.26, 0.141, 21.111], [8.733, 0.548, 18.065], [4.651, 5.453, 22.883], [10.132, 2.705, 24.571], [1.213, 10.476, 23.029], [8.432, 7.241, 15.761], [8.328, 7.568, 19.018], [7.017, 3.623, 20.012], [0.196, 6.89, 19.936], [7.571, 7.558, 17.378], [3.912, 8.312, 19.723], [3.375, 7.239, 15.116], [2.847, 1.079, 16.214], [5.952, 10.081, 20.532], [2.371, 4.453, 14.944], [7.742, 10.077, 22.566], [3.95, 8.152, 22.509], [4.538, 5.936, 15.74], [9.001, 9.662, 17.052], [10.141, 1.773, 18.288], [0.135, 3.569, 18.722], [1.074, 2.182, 14.601], [5.407, 0.372, 16.148], [3.965, 3.455, 16.699], [1.21, 7.554, 18.218], [8.73, 3.589, 19.515], [8.4, 7.626, 22.628], [10.341, 5.378, 18.603], [6.429, 8.781, 17.349], [9.999, 3.827, 13.625]]}, "structure_after_r2SCAN": {"cell_angstrom": [10.5, 10.5, 34.0], "elements": "O O O O O O O O O O Si O O Si O Si O Si Si Si O O Si O Si Si O O O O O O O O O Si Si Si Si O O O O Si Si Si Si O O O O O O Si O Si Si Si O Si Si O O O Si O O O O O O O O O Hf O O Hf O O O O Hf Hf O Hf Hf O O O O O O O Hf Hf Hf O O O Hf O O O O Hf O O O O O Hf Hf O O O O Hf O O O Hf Hf O O Hf Hf O O O Hf O Hf O O Hf Hf O Hf O Hf O O O O O Mo Mo O O O O Mo O Mo O Mo O O O Mo O O Mo O O O O O Mo Mo Mo O Mo O O O O O O O O Mo O O O O O O O O O", "tags": "111111010110011001101100110001111110100000001100101011010100010101000000212212122222111121121111122112211112221212222211212122112222211111212211111111111111111111111111111111111111111111111111", "positions_angstrom": [[8.201, 7.234, 10.756], [1.659, 5.345, 12.577], [9.647, 10.1, 11.382], [1.419, 0.432, 10.312], [9.807, 5.294, 11.527], [4.018, 8.82, 15.16], [4.453, 9.65, 7.254], [10.003, 0.878, 13.581], [8.537, 1.467, 6.805], [10.075, 6.453, 13.885], [3.25, 5.499, 12.327], [7.376, 3.233, 5.492], [0.946, 4.693, 7.494], [4.179, 2.554, 12.62], [5.725, 0.001, 10.973], [6.876, 3.673, 9.416], [5.668, 2.308, 7.017], [6.298, 0.51, 12.409], [1.72, 1.973, 10.706], [7.638, 4.477, 6.533], [7.502, 4.706, 10.47], [6.988, 2.11, 9.873], [7.037, 1.801, 6.277], [3.736, 7.984, 9.313], [10.651, 2.301, 13.356], [10.438, 10.291, 10.013], [4.227, 7.091, 6.906], [0.634, 2.072, 7.086], [2.06, 8.692, 7.387], [7.403, 9.345, 12.236], [4.056, 4.154, 12.683], [3.719, 5.952, 10.849], [7.746, 0.953, 12.966], [0.676, 2.464, 11.844], [7.546, 1.272, 18.587], [10.15, 5.696, 7.518], [8.839, 7.47, 14.189], [1.544, 3.213, 7.823], [5.978, 0.838, 9.664], [6.539, 0.26, 5.9], [0.088, 8.867, 9.22], [5.784, 6.479, 8.883], [7.687, 3.846, 8.031], [4.573, 2.698, 8.143], [7.162, 7.795, 11.87], [4.754, 6.974, 10.081], [0.469, 8.68, 7.638], [9.09, 5.178, 6.392], [5.666, 7.548, 11.3], [5.279, 3.87, 9.058], [5.253, -0.126, 13.517], [10.352, 9.984, 6.862], [3.141, 2.04, 11.494], [8.922, 10.278, 12.85], [9.738, 0.863, 8.992], [10.56, 5.232, 12.93], [5.798, 6.813, 7.275], [8.757, 5.755, 10.418], [4.536, 1.378, 9.099], [9.944, 0.983, 7.392], [3.575, 8.362, 7.724], [9.253, 8.999, 13.878], [6.461, 5.6, 6.446], [3.873, 1.974, 14.178], [6.073, 9.755, 7.117], [5.66, 2.078, 12.344], [9.519, 5.755, 9.011], [6.605, 8.215, 6.965], [3.15, 3.108, 7.482], [6.627, 10.364, 8.533], [1.504, 2.949, 9.411], [10.481, 7.232, 7.12], [5.394, 0.842, 26.916], [10.624, 0.68, 21.708], [1.892, 7.563, 28.306], [1.89, 8.817, 26.723], [2.565, 6.248, 20.744], [7.141, 4.978, 27.205], [10.516, 7.422, 24.895], [1.894, 6.092, 26.918], [7.14, 3.604, 28.676], [8.888, 8.819, 26.723], [10.642, 4.98, 27.206], [5.394, 2.311, 28.307], [7.112, 2.198, 24.774], [3.729, 0.722, 23.41], [8.443, 8.332, 21.119], [9.131, 10.003, 19.965], [8.891, 6.094, 26.916], [10.686, 4.676, 25.106], [3.66, 4.723, 25.074], [1.895, 3.566, 26.726], [4.028, 7.606, 17.306], [7.302, 4.476, 21.143], [3.51, 6.006, 23.414], [1.793, 8.496, 24.633], [7.244, 5.794, 23.009], [3.644, 1.164, 28.733], [3.641, 3.605, 28.684], [6.779, 5.9, 17.62], [2.005, 3.331, 24.646], [10.637, 1.165, 28.733], [3.644, 6.415, 28.734], [7.008, 7.364, 24.434], [10.473, 9.975, 24.814], [8.915, 3.22, 24.677], [2.007, 1.909, 23.046], [7.141, 8.855, 28.681], [8.892, 0.847, 26.907], [5.392, 6.094, 26.914], [7.185, 9.943, 25.066], [10.639, -0.271, 27.206], [5.419, 3.41, 24.562], [7.14, 6.413, 28.733], [10.642, 6.415, 28.732], [5.398, 8.818, 26.721], [5.389, 3.566, 26.725], [3.641, -0.271, 27.206], [3.74, 9.964, 25.034], [3.693, 2.181, 24.883], [1.891, 0.842, 26.923], [5.34, 8.522, 24.656], [5.393, 7.563, 28.305], [10.635, 5.233, 21.379], [3.642, 8.856, 28.675], [8.892, 2.313, 28.302], [7.148, 0.792, 23.286], [7.12, 4.687, 25.022], [8.892, 3.571, 26.72], [7.146, 1.162, 28.73], [8.891, 7.564, 28.307], [10.64, 3.607, 28.677], [7.144, -0.274, 27.205], [3.605, 7.369, 24.955], [8.922, 4.585, 23.231], [10.65, 5.876, 23.46], [8.771, 8.539, 24.506], [5.567, 9.891, 23.148], [1.892, 2.315, 28.31], [5.343, 1.933, 23.048], [3.643, 4.977, 27.21], [10.637, 8.856, 28.678], [1.952, 4.677, 23.173], [9.066, 1.546, 23.429], [7.262, 1.772, 21.265], [10.567, 7.779, 20.654], [10.94, 0.825, 23.341], [5.142, 8.882, 21.336], [6.88, 3.663, 16.037], [1.616, 3.149, 17.22], [6.25, 3.513, 18.775], [7.531, 7.033, 13.289], [2.624, 2.761, 15.647], [3.786, 6.619, 13.43], [4.474, 0.148, 15.15], [6.838, 7.222, 21.587], [5.73, 4.268, 17.071], [2.169, 6.714, 15.65], [1.534, 2.787, 20.005], [4.059, 5.228, 18.538], [3.5, 6.842, 18.746], [1.782, 7.157, 23.14], [3.959, -0.322, 21.338], [8.989, 0.294, 18.437], [5.325, 4.961, 23.119], [10.812, 2.19, 24.819], [1.906, 9.988, 23.282], [8.44, 7.292, 15.785], [8.37, 7.549, 19.107], [7.464, 3.085, 20.109], [0.869, 6.29, 20.195], [7.636, 7.49, 17.477], [4.52, 7.867, 19.941], [3.762, 6.971, 15.23], [3.135, 0.852, 16.179], [6.634, 9.561, 20.695], [2.785, 4.293, 14.981], [8.397, 9.591, 22.782], [4.593, 7.69, 22.723], [4.888, 5.685, 15.863], [8.811, 9.527, 17.258], [10.405, 1.448, 18.117], [0.535, 3.14, 18.732], [1.28, 2.185, 14.601], [5.808, 0.418, 16.098], [4.339, 3.21, 16.718], [1.72, 6.984, 18.476], [9.171, 3.139, 19.585], [9.07, 7.131, 22.818], [10.792, 4.954, 18.822], [6.351, 8.564, 17.444], [10.142, 3.826, 13.674]]}, "run_times": ["melt and quench of 2 cells with the learned potential PET-MAD, 64 runs (192 atoms): 2,609 to 7,186 s each on 4 vCPUs (AMD EPYC, Intel Xeon).", "r²SCAN relaxation, 127 runs (192 atoms): 134 to 1,825 s each on 16 vCPUs (AMD EPYC, Intel Xeon).", "HSE06 single point, 4 runs (192 atoms): 673 to 874 s each on 16 vCPUs (AMD EPYC)."]}